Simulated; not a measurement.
{"material": "amorphous SiO₂/largely crystalline HfO₂ with an oxide layer of 50% La and 50% Lu, at 10.9×10¹⁴ cations/cm²", "family": "thinner and thicker dipole layers between amorphous silica and largely crystalline hafnia", "design": {"dopant": "La", "codopant": "Lu", "share": 50, "cations": 12}, "added_cations_1e14_per_cm2": {"La": 5.44, "Lu": 5.44}, "method": "Learned potentials made this structure. NEP89 quenched the two films, and PET-MAD relaxed them, and then, with every mass set to 25 u, melted the middle of the stack at 5000 K, held it at 3200 K for 4.5 ps, cooled it to 1400 K in 9 ps and then to 100 K, and relaxed it. r²SCAN at 500 eV (PAW, Γ point, dipole correction) then relaxed it for up to 12 steps, towards 0.12 eV/Å. Atoms tagged 0 stayed where the potentials put them, and those tagged 2 moved as one body. The undoped stacks' and crystalline oxides' values were calculated beforehand in the DFT code, with the same PAW files. A threshold shift is the vacuum step of a blank, which is the same stack with a layer of HfO₂, less this stack's. The blank's layer has as many cations as this one. What HSE06 adds to the blank is taken from a blank with eight. No cell was tested for whether bonds still join the silica to the hafnia.", "check_against_measurements": "At this dose the method failed its check. With La, Al and Y, mean shifts from the blank were 0.37 V off, where predicting no shift gives 0.29, though the three came out in the measured order. From the stack with no layer, which wasn't the check's zero, they were 0.20 V off. The measured values were interpolated or scaled from other doses, and the other elements and quantities are unchecked at this one. Measured with La alone, in other stacks: −55 mV for each 10¹⁴/cm² (Suarez-Segovia et al., IEEE Electron Device Letters), and −0.35 V from a cap of unknown dose (Sato et al., VLSI Symposium 2008). No measured shift was compared for Lu.", "limits": "There is no silicon channel, gate metal or fixed charge, and the layer was put at the interface by hand. The potentials have no explicit long-range electrostatics. PET-MAD's energies favour large dipoles more than r²SCAN's do, so it probably exaggerates differences between layers. The slab's free faces can set its gap. The melt's height is fixed by an assumed volume for each oxide, which the added thickness mostly repeats.", "note": "This is one small glass. Its step scatters from glass to glass by 0.6 to 1.2 V, depending on the layer, so only the mean of many is a prediction. A state's shares are as the DFT code divides it among the atoms, and another division would give other shares.", "zero_of_the_shifts": "The blank only adds HfO₂ to HfO₂, which should shift nothing, yet its vacuum step lies 0.41 ± 0.05 V from that of the stack with no layer, for an unknown cause. So the zero of these shifts is unsure by about that much, and those from the blank were mostly more negative than the measured ones.", "threshold_shift_of_all_cells_V": {"mean": -0.626, "standard_error": 0.07, "cells": 127, "mean_from_the_stack_with_no_layer": -0.213}, "r2SCAN": {"vacuum_step_hafnia_less_silica_eV": -0.833, "slab_gap_eV": 3.952, "highest_filled_state_shares": {"Si": 0.0, "O": 0.91, "Hf": 0.01, "Lu": 0.06, "La": 0.02}, "lowest_empty_state_shares": {"Si": 0.05, "O": 0.59, "Hf": 0.04, "Lu": 0.06, "La": 0.25}, "threshold_shift_V": -1.08, "largest_force_left_eV_per_angstrom": 0.328, "dopants": {"La": {"effective_coordination_number": 4.67, "oxygen_bond_angstrom": 2.381, "share_of_its_oxygens_on_Si": 0.29, "share_of_its_oxygens_on_Hf": 0.54}, "Lu": {"effective_coordination_number": 5.56, "oxygen_bond_angstrom": 2.233, "share_of_its_oxygens_on_Si": 0.28, "share_of_its_oxygens_on_Hf": 0.48}}, "Si_O_Si_bridges": 44, "oxygens_on_one_Si": 8, "O_O_bonds": 0}, "structure_from_the_learned_potentials": {"cell_angstrom": [10.5, 10.5, 31.0], "elements": "Si O Si O O O O O O Si O O O O Si Si O Si O Si O O O O Si O Si Si O O Si O O Si Si Si O O O Si O Si O O O Si Si Si Si O O O O O O O O O O O Si Si O O Si O O Si O O O O O O O Hf Hf O O Hf O O O Hf O O Hf O Hf O O Hf O Hf O O Hf Hf O O Hf O O Hf O O O O Hf Hf Hf O O O O O Hf O Hf O O O O O O O O Hf Hf O O O Hf Hf Hf O O O O O O Hf Hf O Lu La O O La La O O La La Lu O Lu O O La O O O Lu O O O O O Lu O O O Lu", "tags": "000101000011010100011110011110011111011001010010000110010001110111100011112121111121212121212111112212112121222211122122222112111221221212221222111111111111111111111111111111", "positions_angstrom": [[9.522, 5.212, 6.571], [1.116, 10.161, 7.781], [8.882, 2.516, 6.564], [2.284, 9.539, 11.658], [2.77, 6.05, 5.738], [0.4, 3.448, 11.949], [8.828, 3.955, 5.787], [6.67, 3.954, 9.137], [2.35, 8.626, 5.856], [1.227, 9.735, 6.192], [8.6, 1.13, 10.676], [9.121, 5.419, 12.672], [7.623, 1.512, 6.297], [4.085, 8.198, 10.259], [9.323, 7.994, 6.51], [3.436, 4.403, 9.291], [2.025, 3.406, 5.476], [4.542, 7.228, 9.021], [2.175, 1.933, 7.526], [3.112, 0.386, 11.237], [6.312, 2.294, 11.095], [0.793, 1.826, 9.735], [2.453, 1.834, 11.751], [5.944, 7.46, 8.203], [6.15, 8.318, 6.823], [4.53, 0.292, 11.987], [0.597, 7.747, 14.501], [10.277, 8.011, 9.592], [2.94, 0.425, 9.6], [8.635, 5.38, 7.938], [1.447, 2.0, 6.069], [7.136, 9.471, 10.593], [8.505, 2.869, 12.603], [9.11, 7.038, 12.249], [9.397, 4.042, 11.878], [1.444, 2.805, 10.882], [1.71, 0.561, 5.348], [4.302, 3.088, 9.655], [7.422, 6.328, 15.96], [3.375, 7.465, 6.307], [9.518, 6.581, 5.728], [7.642, 1.687, 11.831], [7.717, 8.217, 6.403], [4.342, 5.717, 9.616], [3.365, 7.484, 7.932], [2.111, 4.739, 6.452], [2.556, 8.104, 10.942], [8.258, 4.146, 8.914], [6.875, 0.624, 7.463], [3.033, 4.495, 7.748], [9.944, 7.774, 8.017], [7.209, 0.74, 13.058], [7.94, 9.619, 18.576], [5.924, 9.937, 6.915], [8.842, 2.826, 8.162], [9.822, 9.51, 9.986], [4.935, 7.755, 5.851], [0.576, 4.932, 6.95], [10.242, 9.147, 5.822], [1.364, 7.8, 9.886], [8.364, 10.209, 9.892], [5.835, 2.659, 9.578], [5.98, 1.523, 8.455], [9.446, 7.069, 10.647], [3.375, 7.018, 13.507], [8.955, 4.23, 10.355], [10.344, 7.733, 13.051], [1.67, 0.915, 8.679], [10.326, 1.927, 6.192], [8.086, 10.448, 8.308], [2.134, 4.127, 10.225], [2.65, 6.918, 12.031], [1.306, 1.115, 21.944], [4.774, 9.947, 18.092], [1.388, 4.665, 25.647], [1.373, 10.474, 20.154], [8.393, 6.11, 24.117], [7.056, 6.392, 19.766], [8.457, 1.064, 21.986], [9.996, 7.466, 21.536], [3.054, 3.897, 19.596], [10.407, 9.097, 20.468], [6.636, 2.275, 23.641], [10.181, 2.492, 21.506], [1.381, 2.222, 25.584], [8.111, 8.686, 21.487], [3.136, 3.518, 25.223], [8.422, 3.56, 21.678], [6.638, 3.524, 25.227], [1.179, 2.477, 17.221], [4.891, 9.916, 25.644], [3.162, 2.599, 21.431], [10.134, 7.517, 23.626], [3.237, 7.411, 21.377], [10.192, 3.67, 19.78], [1.574, 9.933, 18.236], [8.518, 10.266, 20.337], [6.657, 2.38, 21.437], [6.641, 10.244, 23.83], [8.393, 9.922, 25.641], [8.436, 4.9, 20.091], [3.141, 4.988, 23.832], [4.854, 6.31, 22.024], [6.599, 7.291, 21.484], [10.137, 10.244, 23.82], [3.007, 1.256, 19.88], [3.135, 2.267, 23.636], [4.944, 3.522, 21.2], [4.891, 0.859, 24.121], [10.14, 8.771, 25.21], [1.388, 0.856, 24.109], [10.129, 2.271, 23.63], [2.789, 9.297, 21.003], [8.612, 4.619, 18.063], [1.39, 6.589, 21.963], [8.389, 2.229, 25.593], [4.891, 6.107, 24.12], [2.517, 6.739, 19.626], [3.142, 8.77, 25.214], [6.651, 7.523, 23.635], [3.144, 7.516, 23.631], [3.142, 10.24, 23.823], [4.885, 4.668, 25.652], [6.694, 0.838, 20.056], [6.916, 3.538, 19.691], [1.39, 7.474, 25.579], [5.197, 8.318, 20.487], [1.369, 4.986, 19.796], [9.172, 5.74, 16.567], [8.4, 7.479, 25.592], [6.64, 4.995, 23.838], [1.424, 3.7, 21.582], [8.388, 0.863, 24.115], [1.39, 6.102, 24.113], [5.027, 4.051, 19.005], [4.883, 2.225, 25.597], [10.057, 1.136, 19.832], [4.896, 7.475, 25.59], [8.39, 4.673, 25.648], [10.139, 4.989, 23.827], [10.125, 6.233, 19.999], [6.646, 8.772, 25.22], [10.136, 3.519, 25.219], [1.391, 9.916, 25.634], [6.156, 9.318, 12.403], [1.573, 4.11, 15.656], [8.536, 1.228, 16.73], [6.435, 3.753, 14.09], [1.304, 7.669, 17.696], [4.711, 2.248, 13.77], [1.035, 5.265, 17.752], [5.001, 5.628, 17.86], [6.258, 5.972, 14.104], [6.104, 7.667, 17.873], [4.694, 10.344, 20.224], [0.164, 8.964, 15.445], [8.901, 9.456, 16.653], [7.66, 7.582, 12.71], [5.987, 1.456, 15.483], [3.069, 1.19, 17.266], [3.04, 2.432, 15.194], [3.759, 5.578, 14.128], [9.516, 3.769, 15.726], [9.724, 2.705, 17.816], [4.78, 7.859, 13.357], [0.299, 6.318, 15.266], [9.547, 7.513, 17.477], [4.984, 2.391, 17.963], [6.914, 9.206, 16.237], [7.853, 2.376, 14.905], [8.398, 6.19, 21.987], [2.246, 7.786, 14.427], [4.852, 1.117, 22.001], [6.433, 0.636, 17.421]]}, "structure_after_r2SCAN": {"cell_angstrom": [10.5, 10.5, 31.0], "elements": "Si O Si O O O O O O Si O O O O Si Si O Si O Si O O O O Si O Si Si O O Si O O Si Si Si O O O Si O Si O O O Si Si Si Si O O O O O O O O O O O Si Si O O Si O O Si O O O O O O O Hf Hf O O Hf O O O Hf O O Hf O Hf O O Hf O Hf O O Hf Hf O O Hf O O Hf O O O O Hf Hf Hf O O O O O Hf O Hf O O O O O O O O Hf Hf O O O Hf Hf Hf O O O O O O Hf Hf O Lu La O O La La O O La La Lu O Lu O O La O O O Lu O O O O O Lu O O O Lu", "tags": "000101000011010100011110011110011111011001010010000110010001110111100011112121111121212121212111112212112121222211122122222112111221221212221222111111111111111111111111111111", "positions_angstrom": [[9.522, 5.212, 6.571], [1.116, 10.161, 7.781], [8.882, 2.516, 6.564], [2.244, 9.546, 11.634], [2.77, 6.05, 5.738], [0.393, 3.473, 11.951], [8.828, 3.955, 5.787], [6.67, 3.954, 9.137], [2.35, 8.626, 5.856], [1.227, 9.735, 6.192], [8.638, 1.23, 10.582], [9.077, 5.461, 12.583], [7.623, 1.512, 6.297], [4.029, 8.189, 10.232], [9.323, 7.994, 6.51], [3.431, 4.408, 9.291], [2.025, 3.406, 5.476], [4.542, 7.228, 9.021], [2.175, 1.933, 7.526], [3.112, 0.37, 11.238], [6.278, 2.262, 11.075], [0.778, 1.843, 9.702], [2.418, 1.832, 11.704], [5.944, 7.46, 8.203], [6.15, 8.318, 6.823], [4.486, 0.328, 12.059], [0.406, 7.767, 14.248], [10.224, 8.03, 9.582], [2.941, 0.424, 9.595], [8.635, 5.38, 7.938], [1.447, 2.0, 6.069], [7.119, 9.673, 10.803], [8.446, 2.938, 12.506], [9.026, 7.051, 12.09], [9.385, 4.071, 11.836], [1.412, 2.815, 10.856], [1.71, 0.561, 5.348], [4.296, 3.094, 9.65], [7.079, 6.342, 15.808], [3.375, 7.465, 6.307], [9.518, 6.581, 5.728], [7.653, 1.695, 11.751], [7.717, 8.217, 6.403], [4.351, 5.712, 9.616], [3.365, 7.484, 7.932], [2.111, 4.739, 6.452], [2.507, 8.116, 10.903], [8.258, 4.146, 8.914], [6.875, 0.624, 7.463], [3.033, 4.495, 7.748], [9.944, 7.774, 8.017], [7.348, 0.822, 13.057], [7.25, 9.409, 17.976], [5.924, 9.937, 6.915], [8.842, 2.826, 8.162], [9.772, 9.516, 10.01], [4.935, 7.755, 5.851], [0.576, 4.932, 6.95], [10.242, 9.147, 5.822], [1.305, 7.813, 9.863], [8.32, 10.248, 9.934], [5.826, 2.656, 9.569], [5.98, 1.523, 8.455], [9.297, 7.04, 10.488], [3.235, 6.986, 13.451], [9.028, 4.254, 10.298], [10.328, 7.781, 12.732], [1.67, 0.915, 8.679], [10.326, 1.927, 6.192], [8.086, 10.448, 8.308], [2.128, 4.138, 10.225], [2.537, 6.914, 11.972], [0.64, 0.971, 21.451], [4.284, 9.755, 17.496], [0.708, 4.492, 25.148], [0.724, 10.357, 19.66], [7.713, 5.937, 23.618], [6.399, 6.281, 19.267], [7.791, 0.857, 21.464], [9.276, 7.364, 21.043], [2.359, 3.831, 19.247], [9.74, 9.018, 20.049], [5.956, 2.101, 23.142], [9.503, 2.326, 21.051], [0.701, 2.048, 25.085], [7.422, 8.542, 20.915], [2.456, 3.344, 24.724], [7.731, 3.379, 21.222], [5.958, 3.351, 24.728], [0.754, 2.401, 16.854], [4.211, 9.742, 25.144], [2.471, 2.454, 20.957], [9.454, 7.344, 23.127], [2.604, 7.324, 20.923], [9.568, 3.581, 19.425], [0.995, 9.812, 17.768], [7.862, 10.118, 19.763], [5.979, 2.212, 20.945], [5.961, 10.071, 23.331], [7.713, 9.749, 25.142], [7.745, 4.743, 19.648], [2.461, 4.815, 23.332], [4.189, 6.155, 21.526], [5.915, 7.15, 20.992], [9.457, 10.07, 23.321], [2.348, 1.134, 19.378], [2.455, 2.094, 23.136], [4.269, 3.352, 20.776], [4.211, 0.685, 23.622], [9.46, 8.598, 24.71], [0.708, 0.682, 23.61], [9.449, 2.098, 23.13], [2.126, 9.187, 20.512], [8.024, 4.447, 17.651], [0.714, 6.382, 21.423], [7.709, 2.056, 25.094], [4.211, 5.933, 23.621], [1.938, 6.613, 19.198], [2.462, 8.596, 24.714], [5.971, 7.349, 23.136], [2.464, 7.342, 23.132], [2.462, 10.067, 23.324], [4.205, 4.494, 25.152], [6.065, 0.712, 19.483], [6.197, 3.444, 19.252], [0.71, 7.301, 25.08], [4.507, 8.208, 20.045], [0.693, 4.949, 19.561], [8.888, 5.693, 16.395], [7.72, 7.305, 25.093], [5.96, 4.822, 23.339], [0.746, 3.557, 21.221], [7.708, 0.689, 23.616], [0.71, 5.928, 23.614], [4.31, 3.921, 18.582], [4.203, 2.051, 25.098], [9.403, 1.022, 19.307], [4.216, 7.302, 25.091], [7.71, 4.499, 25.149], [9.459, 4.816, 23.328], [9.391, 6.126, 19.548], [5.966, 8.599, 24.72], [9.456, 3.345, 24.72], [0.711, 9.742, 25.135], [6.209, 9.424, 12.867], [1.14, 4.051, 15.316], [8.077, 1.154, 16.441], [6.232, 3.805, 13.762], [1.019, 7.569, 17.227], [4.355, 2.512, 13.486], [0.327, 5.196, 17.43], [4.33, 5.538, 17.459], [6.16, 5.991, 13.813], [5.572, 7.5, 17.378], [4.037, 10.225, 19.666], [-0.09, 9.031, 15.087], [8.494, 9.4, 16.142], [7.612, 7.598, 12.621], [5.567, 1.54, 15.11], [2.482, 0.97, 16.691], [2.553, 2.38, 14.793], [3.618, 5.501, 13.952], [9.202, 3.765, 15.405], [9.301, 2.613, 17.471], [4.605, 7.872, 13.37], [-0.017, 6.363, 14.986], [9.241, 7.559, 17.097], [4.31, 2.239, 17.566], [6.664, 9.255, 15.161], [7.536, 2.396, 14.661], [7.692, 6.042, 21.504], [2.07, 7.718, 14.391], [4.217, 0.92, 21.484], [5.906, 0.612, 16.984]]}, "run_times": ["melt and quench of 2 cells with the learned potential PET-MAD, 64 runs (174 atoms): 2,757 to 5,370 s each on 4 vCPUs (AMD EPYC, Intel Xeon).", "r²SCAN relaxation, 128 runs (174 atoms): 119 to 1,285 s each on 16 vCPUs (AMD EPYC, Intel Xeon).", "HSE06 single point, 3 runs (174 atoms): 583 to 1,109 s each on 16 vCPUs (AMD EPYC, Intel Xeon)."]}